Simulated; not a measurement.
{"formula": "C5H16Cl2MgO9P2", "space_group": "P-1", "property": "band gap", "method": {"name": "HSE06, without phonons or spin–orbit coupling, but for the values that name the coupling", "program": "dft"}, "notes": ["Coordinates of k are in the reciprocal axes of the conventional cell."], "structure": {"cell": {"a": 7.269, "b": 8.285, "c": 11.646, "alpha": 95.21, "beta": 98.25, "gamma": 92.47}, "sites": [["Mg", "1a", 0, 0, 0], ["Mg", "1e", 0.5, 0.5, 0], ["H", "2i", 0.0104, 0.3074, 0.1547], ["H", "2i", 0.0615, 0.2503, 0.3615], ["H", "2i", 0.0812, 0.4606, 0.4077], ["H", "2i", 0.1549, 0.5931, 0.7699], ["H", "2i", 0.2527, 0.3712, 0.3318], ["H", "2i", 0.2379, 0.6767, 0.5035], ["H", "2i", 0.2923, 0.5547, 0.1697], ["H", "2i", 0.3168, 0.0171, 0.1463], ["H", "2i", 0.3271, 0.1741, 0.0881], ["H", "2i", 0.3311, 0.7814, 0.9293], ["H", "2i", 0.3627, 0.9658, 0.5396], ["H", "2i", 0.416, 0.6218, 0.6118], ["H", "2i", 0.4773, 0.8047, 0.0404], ["H", "2i", 0.4742, 0.6634, 0.1944], ["H", "2i", 0.473, 0.6931, 0.4811], ["H", "2i", 0.4641, 0.0888, 0.3486], ["C", "2i", 0.0072, 0.6008, 0.7757], ["C", "2i", 0.1044, 0.3693, 0.3385], ["C", "2i", 0.1136, 0.1814, 0.7405], ["C", "2i", 0.3969, 0.8786, 0.6032], ["C", "2i", 0.38, 0.7067, 0.5467], ["P", "2i", 0.0674, 0.3187, 0.8685], ["P", "2i", 0.2713, 0.0235, 0.7898], ["O", "2i", 0.0463, 0.7816, 0.0643], ["O", "2i", 0.0632, 0.5541, 0.1901], ["O", "2i", 0.1801, 0.9474, 0.8808], ["O", "2i", 0.2385, 0.1008, 0.1159], ["O", "2i", 0.2477, 0.3985, 0.9277], ["O", "2i", 0.2628, 0.8891, 0.684], ["O", "2i", 0.4251, 0.5546, 0.1638], ["O", "2i", 0.4479, 0.7397, 0.9639], ["O", "2i", 0.4639, 0.1029, 0.8224], ["Cl", "2i", 0.1043, 0.9126, 0.3306], ["Cl", "2i", 0.2156, 0.2935, 0.6385]], "relaxed_in": "r²SCAN+rVV10", "starting_structure": "a measured one from the Crystallography Open Database"}, "values": {"band_gap_eV": 6.26, "gap_type": "indirect, but nearly direct", "valence_top_at": "zone-boundary point k = (0.5, 0, −0.5)", "conduction_bottom_at": "Γ", "least_direct_gap_eV": 6.28, "least_direct_gap_at": "zone-boundary point k = (0.5, 0, −0.5)", "band_gap_with_spin_orbit_eV": 6.26}, "ground_state": {"method": "r²SCAN+rVV10", "program": "dft", "energy_above_hull_meV_per_atom": 137, "band_gap_eV": 5.08, "magnetic_order": "none"}, "notes_on_the_results": {"notes": ["Spin–orbit coupling doesn't change the gap in r²SCAN on this structure, and so is taken not to change HSE06's."], "on_the_method": {"known_error": "In our tests on 19 crystals other than halides to which it gave over 6 eV, HSE06 missed the measured gap, mostly an edge of absorption, by 0.65 eV on average, and was usually too narrow."}}, "run_times": {"this_property": ["HSE06 single point with band energies (70 atoms, 12 k-points, bands at 7 k-points): 37 s on 32 vCPUs (AMD EPYC).", "r²SCAN single point, 2 runs (70 atoms): 11 s (18 k-points) and 21 s (60 k-points) on 16 vCPUs (AMD EPYC).", "r²SCAN single point with band energies, 2 runs (70 atoms, 18 k-points): 17 s (bands at 30 k-points) and 40 s (bands at 65 k-points) on 16 vCPUs (AMD EPYC).", "r²SCAN+SOC single point with band energies (70 atoms, 18 k-points, with a search for the band edges over many further k-points): 33 s on 16 vCPUs (AMD EPYC).", "Together these used 52 vCPU-minutes.", "Of these, the runs added for a study of the band edges with spin–orbit coupling (methods run: r²SCAN, r²SCAN+SOC) used 33 vCPU-minutes.", "A calculation may also rest on runs that weren't added for it."]}}